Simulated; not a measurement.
{"formula": "Nb3Co3Ir2", "space_group": "Pmmm", "property": "altermagnetism and spin splitting", "method": {"name": "r²SCAN", "program": "dft", "known_error": "Its classing of a given order agreed with a second analysis for all 137 antiferromagnets in our tests, so it is as sure as the calculated order and structure."}, "notes": ["The values leave out spin–orbit coupling.", "The remaining notes are on the crystal's structure and ground state.", "r²SCAN puts the magnetic metals Cr, Fe and Co too low in energy beside many of their compounds, so one that has been made can seem unstable, most of all where that element is among its competing phases.", "r²SCAN can give a metal moments that are too large, or that the real one lacks, and can choose the wrong order."], "caution": "The crystal's structure or ground state is in some doubt; see the notes after the results.", "values": {"is_altermagnet": false, "largest_spin_moment_within_a_sphere_μB": 1.67}, "structure": {"cell": {"a": 3.739, "b": 3.839, "c": 7.891}, "sites": [["Nb", "1a", 0, 0, 0], ["Nb", "2r", 0, 0.5, 0.2747], ["Co", "1c", 0, 0, 0.5], ["Co", "1f", 0.5, 0.5, 0], ["Co", "1h", 0.5, 0.5, 0.5], ["Ir", "2s", 0.5, 0, 0.267]], "relaxed_in": "r²SCAN", "starting_structure": "a calculated one from the Alexandria database"}, "ground_state": {"method": "r²SCAN", "program": "dft", "energy_above_hull_meV_per_atom": 81, "magnetic_order": "antiferromagnetic"}, "notes_on_the_results": {"notes": ["In the calculated order, spins are opposed in half of the Co1–Co3 pairs at 2.68 Å and in all of the Co1–Co1 pairs at 3.74 Å. An element's sites are numbered as they come in the structure. The real crystal's pattern can be another.", "It isn't an altermagnet, since a translation takes one spin's atoms to the other's, which makes the two spins' bands the same at every k-point. None of the orders that were searched is one.", "The remaining notes are on the crystal's structure and ground state.", "In its magnetic order, a distortion strains the crystal by up to 0.3%, which is averaged out in the structure that is given."]}}